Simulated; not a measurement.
{"formula": "Ce2PmSmN4", "space_group": "P2/m", "property": "relaxed structure and formation energy", "method": {"name": "r²SCAN", "program": "our DFT code", "known_error": "On compounds of trivalent lanthanides with 4f in the core in our tests, it missed measured volumes by 1.5% and five formation enthalpies by 0.1 eV per atom on average. Its competing phases and elements may have used any of our builds. Put on one zero, their energies agreed within 0.13 meV per atom in nine of ten, but about one magnetic run in fifty ended in another state."}, "notes": ["A learned potential took the relaxation's first steps, and DFT finished it. No distortion of lower symmetry was looked for, except any that an order of spins or orbitals brings, so the crystal may be unstable against one.", "The hull is built from a list of measured and predicted phases of these elements, in the same method. Most of those were relaxed by a learned potential and then loosely by DFT, which in a few left the potential's cell as it was.", "The density takes Pm's mass number as 145.", "The states at the Fermi level are averaged over about 0.1 eV.", "A label such as Ce1 counts that element's sites, in the structure's order.", "The formation energy is relative to fcc Ce, double hcp Pm, rhombohedral Sm and N₂ molecules.", "Our list of phases has no other structure of this formula, so none was compared.", "Pm and Sm are calculated as trivalent, with their 4f electrons held in the core, so those moments and levels are left out. Their PAW files are pslibrary's, regenerated with an added f projector that was set by agreement with VASP.", "Holding 4f in the core leaves false steps in formation energy from one lanthanide to the next. The energy above the hull mostly cancels these steps. r²SCAN leaves the 4f electron of trivalent Ce at the Fermi level, which can make an insulator a metal. A partly filled 4f shell has several states in r²SCAN, and a calculation can end in one that is up to 0.1 eV per atom above the lowest. A frozen 4f shell overstates the lanthanides' contraction.", "Promethium has no stable isotope, so this crystal is radioactive.", "r²SCAN can give a metal moments that are too large, or that the real one lacks, and can choose the wrong order.", "The moment on Ce is the spin alone, without the orbital moment, which opposes the spin and is usually larger."], "caution": "Some of these results are doubtful; see the notes after them.", "structure": {"cell": {"a": 6.213, "b": 3.585, "c": 6.209, "beta": 109.44}, "sites": [["Ce", "1a", 0, 0, 0], ["Ce", "1f", 0, 0.5, 0.5], ["Pm", "1e", 0.5, 0.5, 0], ["Sm", "1g", 0.5, 0, 0.5], ["N", "2m", 0.2432, 0, 0.7462], ["N", "2n", 0.2444, 0.5, 0.2497]], "relaxed_in": "r²SCAN", "before_relaxation": {"source": "a calculated one from the Alexandria database", "space_group": "P2/m", "cell": {"a": 6.197, "b": 3.583, "c": 6.203, "beta": 109.49}, "sites": [["Ce", "1a", 0, 0, 0], ["Ce", "1f", 0, 0.5, 0.5], ["Pm", "1e", 0.5, 0.5, 0], ["Sm", "1g", 0.5, 0, 0.5], ["N", "2m", 0.2382, 0, 0.7451], ["N", "2n", 0.2392, 0.5, 0.2474]]}}, "values": {"formation_energy_eV_per_atom": -1.717, "energy_above_hull_meV_per_atom": 0, "band_gap_eV": 0.0, "states_at_fermi_level_per_eV_per_atom": 0.52, "unenhanced_sommerfeld_coefficient_mJ_per_K2_per_mol_of_atoms": 1.22, "density_g_per_cm3": 8.04, "volume_Å3_per_atom": 16.3, "magnetic_order_without_the_4f_moments_of_Pm_and_Sm": "antiferromagnetic", "kind_of_order_is_decided_in_this_method": false, "net_moment_without_the_4f_moments_of_Pm_and_Sm_μB_per_formula_unit": 0.0, "dimensions_of_bonding": 3, "is_polar": false, "nearest_neighbours_Å": {"Ce–N": 2.51, "Sm–N": 2.55, "Pm–N": 2.56}, "neighbours": {"Ce1": "6 N at 2.52 Å, 6 Ce (4 at 3.58 and 2 at 3.59 Å), 4 Pm at 3.59 Å and 2 Sm at 3.59 Å [CeN₆ octahedron]", "Ce2": "6 N at 2.51 Å, 6 Ce (4 at 3.58 and 2 at 3.59 Å), 4 Sm at 3.59 Å and 2 Pm at 3.59 Å [CeN₆ octahedron]", "Pm": "6 N at 2.56 Å, 4 Sm at 3.58 Å, 2 Pm at 3.59 Å and 6 Ce at 3.59 Å [PmN₆ octahedron]", "Sm": "6 N at 2.55 Å, 4 Pm at 3.58 Å, 2 Sm at 3.59 Å and 6 Ce at 3.59 Å [SmN₆ octahedron]", "N1": "3 Ce (2 at 2.51 and 1 at 2.52 Å), 1 Sm at 2.55 Å and 2 Pm at 2.56 Å", "N2": "3 Ce (1 at 2.51 and 2 at 2.52 Å), 2 Sm at 2.55 Å and 1 Pm at 2.56 Å"}, "lowest_mixture_of_other_formulas": [{"formula": "CePmN2", "space_group": "R-3m", "share_of_atoms": 0.5, "formation_energy_eV_per_atom": -1.7, "structure_is_by_analogy": true}, {"formula": "CeSmN2", "space_group": "R-3m", "share_of_atoms": 0.5, "formation_energy_eV_per_atom": -1.733, "structure_is_by_analogy": true}], "energy_above_that_mixture_meV_per_atom": 0}, "notes_on_the_results": {"notes": ["Through its 6 N, Ce1 shares edges with 6 Ce, 4 Pm and 2 Sm, and corners with 6 Sm. Through its 6 N, Ce2 shares edges with 6 Ce, 2 Pm and 4 Sm, and corners with 6 Pm. Through its 6 N, Pm shares edges with 6 Ce, 2 Pm and 4 Sm, and corners with 6 Ce. Through its 6 N, Sm shares edges with 6 Ce, 4 Pm and 2 Sm, and corners with 6 Ce.", "The magnetic order is undecided, since the lowest states are too close to rank with confidence."]}, "run_times": {"relaxation_and_ground_state": ["The learned potential PET-OMat, first guess at the structure, which DFT may not use (8 atoms): 16 s on 4 vCPUs (Intel Xeon).", "Our DFT code, r²SCAN single point, 7 runs (8 atoms): from 14 s (80 k-points, spin-polarised) to 28 s (250 k-points, spin-polarised, light settings) on 4 vCPUs (Intel Xeon), summing to 2.4 min.", "Our DFT code, r²SCAN single point, 15 runs (spin-polarised): from 9 s (8 atoms, 288 k-points, light settings) to 38 s (8 atoms, 672 k-points) on 16 vCPUs, summing to 5.0 min.", "Our DFT code, r²SCAN relaxation (8 atoms, 288 k-points, spin-polarised, 6 steps): 18 s on 16 vCPUs (Intel Xeon).", "Our DFT code, r²SCAN single point with band energies (16 atoms, 336 k-points, bands at 258 k-points, spin-polarised): 71 s on 16 vCPUs (Intel Xeon).", "Together these used 1.9 vCPU-hours."]}}